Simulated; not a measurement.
{"formula": "BeSe", "space_group": "P6_3mc", "property": "point defect", "of": {"defect": "interstitial Se"}, "method": {"name": "HSE06 supercell at one k-point, with the atoms held where r²SCAN left them after a search in PBEsol, and corrected for its size", "program": "VASP 6.6.1, with our DFT code for the band gap and the permittivities, and pydefect 0.10.1 for the correction"}, "notes": ["Charges from +2 to −2 were calculated, in a supercell of 56 atoms whose images lie 9.6 Å apart. There, at one mean-value k-point, away from Γ, VASP relaxed 19 defect structures with PBEsol, and then, with r²SCAN, the best at each charge that the defect held. A relaxation stops, often at its first step in the second functional, once it is predicted to gain under 4 meV more in the first or 8 meV in the second, and that gain is counted. One that runs out of steps may have up to 50 meV left. The size correction (after Kumagai and Oba) uses a static permittivity of 7.3 to 7.7 by axis.", "VASP then ran HSE06 on six of the defect's structures and on the perfect cell, with the atoms held. Those are the states that were stable in r²SCAN or might become so, and the hybrid hasn't tested any other charge. The valence-band top is the perfect cell's highest level, moved by r²SCAN's step from its k-point to the true top, and the gap of 4.1 eV is HSE06's by our DFT code.", "Each charge's spin was chosen at a k-point that splits degenerate levels, and in PBEsol unless another came close there, so a higher one may be the true one. Only the nearest neighbours are listed, so longer bonds may be left out.", "The remaining notes are on the crystal's structure and ground state.", "The gap in r²SCAN is typically 20 to 30% too narrow, by our tests."], "caution": "Some of these results are doubtful; see the notes after them.", "values": {"host_band_gap_eV": 4.12, "stable_charges": [2, 1, 0, -2], "transition_levels": [{"charges": "+2/+1", "above_valence_band_eV": 0.27, "below_conduction_band_eV": 3.86}, {"charges": "+1/0", "above_valence_band_eV": 0.49, "below_conduction_band_eV": 3.63}, {"charges": "0/-2", "above_valence_band_eV": 2.95, "below_conduction_band_eV": 1.17}]}, "structure": {"cell": {"a": 3.64, "c": 6.004}, "sites": [["Be", "2b", "1/3", "2/3", 0], ["Se", "2b", "1/3", "2/3", 0.3738]], "relaxed_in": "r²SCAN", "starting_structure": "a calculated one from the Alexandria database"}, "ground_state": {"method": "r²SCAN", "program": "our DFT code", "energy_above_hull_meV_per_atom": 7, "magnetic_order": "none"}, "notes_on_the_results": {"notes": ["As the Fermi level rises through the gap, the defect's charge goes from +2 to +1, then 0, then −2. (+2/+1) lies 0.27 eV above the valence-band top and 3.86 eV below the conduction-band bottom. (+1/0) lies 0.49 eV above the valence-band top and 3.63 eV below the conduction-band bottom. (0/−2) lies 2.95 eV above the valence-band top and 1.17 eV below the conduction-band bottom. It takes more than one electron at once (negative U), and there the charge −1 lies 0.23 eV higher.", "Counting from the valence-band top, the study from r²SCAN's energies, in the same gap, has (+2/+1) at 0.27 eV; (+1/0) at 0.56 eV; (0/−2) at 2.96 eV.", "At a charge of −2, it has 3 Be at 2.11 to 2.14 Å, and 3 Se atoms have moved 0.7 Å away from it. At a charge of 0, it has 3 Be at 2.10 to 2.42 Å and 1 Se at 2.28 Å, and one Se atom has moved 1.2 Å away from it. At a charge of +1, with one unpaired electron and 62% of the atoms' spin on two Se, it has 3 Be at 2.14 to 2.51 Å and 1 Se at 2.27 Å, and one Se atom has moved 1.2 Å away from it. At a charge of +2, it has 1 Be at 2.14 Å and 2 Se at 2.37 to 2.40 Å, and one Be atom has moved 1.4 Å away from it.", "That near the valence-band top, and at so high a charge, (+2/+1) may not lie in the gap at all, given the error of the correction for the cell's size.", "The charge +1 is stable by only 0.11 eV, which is within this method's error, so it may not be stable at all. HSE06 often makes so wide a gap too narrow, by a few tenths of an eV or, in the widest, by over 2 eV, so levels may lie further from one edge or both than is given, and one just inside the true gap may be missed.", "The remaining notes are on the crystal's structure and ground state.", "The crystal lies 7 meV per atom above another structure of this formula, one from the Materials Project in space group F-43m."], "on_the_method": {"known_error": "This sort of defect wasn't checked systematically, but donors' levels deeper than 0.1 eV were 0.3 eV from measured ones on average, and anion vacancies' 0.5 eV."}}, "run_times": {"this_property": ["Our DFT code, r²SCAN single point (4 atoms, 196 k-points): 4 s on 4 vCPUs (Intel Xeon).", "Our DFT code, HSE06 single point with band energies (4 atoms, 75 k-points, bands at 4 k-points): 7 s on 16 vCPUs (AMD EPYC).", "Our DFT code, r²SCAN single point with band energies (4 atoms, 320 k-points, bands at 4 k-points): 4 s on 4 vCPUs (Intel Xeon).", "Our DFT code, r²SCAN DFPT Γ-point phonons, permittivity and Born charges with their ground state (4 atoms, 196 k-points, further k-points of its own for the field's response): 19 s on 4 vCPUs (AMD EPYC).", "pydefect, finite-size charge corrections, 27 runs: 2 to 5 s each on 4 vCPUs, summing to 59 s.", "Its runs, timed or not, include those on the perfect crystal, and the semilocal search for the defect's structures."]}}